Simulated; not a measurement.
{"material": "amorphous SiO₂/largely crystalline HfO₂ with an oxide layer of 75% Zr and 25% Hg", "family": "dipole layers between amorphous silica and largely crystalline hafnia", "design": {"dopant": "Zr", "codopant": "Hg", "share": 25}, "added_cations_1e14_per_cm2": {"Hg": 1.81, "Zr": 5.44}, "method": "Learned potentials made this structure. NEP89 quenched the two films, and PET-MAD relaxed them, and then, with every mass set to 25 u, melted the middle of the stack at 5000 K, held it at 3200 K for 4.5 ps, cooled it to 1400 K in 9 ps and then to 100 K, and relaxed it. r²SCAN at 500 eV (PAW, Γ point, dipole correction) then relaxed it for up to 12 steps, towards 0.12 eV/Å. Atoms tagged 0 stayed where the potentials put them, and those tagged 2 moved as one body. The undoped stacks' and crystalline oxides' values were calculated beforehand in the DFT code, with the same PAW files. A threshold shift is the vacuum step of a blank, which is the same stack with a layer of HfO₂, less this stack's.", "check_against_measurements": "This method missed its check: for six elements, differences between mean shifts were 0.32 V off, where 0.25 was allowed and predicting no change gives 0.44. That supports a large change's direction, and not its size. The other quantities are unchecked. No measured shift was compared for Hg. No measured shift was compared for Zr.", "limits": "There is no silicon channel, gate metal or fixed charge, and the layer was put at the interface by hand. The potentials have no explicit long-range electrostatics. PET-MAD's energies favour large dipoles more than r²SCAN's do, so it probably exaggerates differences between layers. The slab's free faces can set its gap. The melt's height is fixed by an assumed volume for each oxide, which the added thickness mostly repeats.", "note": "This is one small glass. Its step scatters from glass to glass by 0.6 to 1.2 V, depending on the layer, so only the mean of many is a prediction. A state's shares are as the DFT code divides it among the atoms, and another division would give other shares.", "zero_of_the_shifts": "The blank only adds HfO₂ to HfO₂, which should shift nothing, yet its vacuum step lies 0.26 ± 0.05 V from that of the stack with no layer, for an unknown cause. So the zero of these shifts is unsure by about that much, and those from the blank were mostly more negative than the measured ones.", "threshold_shift_of_all_cells_V": {"mean": -0.465, "standard_error": 0.078, "cells": 104, "mean_from_the_stack_with_no_layer": -0.166}, "left_out_of_the_mean_because": "the gap was under 0.2 eV", "r2SCAN": {"vacuum_step_hafnia_less_silica_eV": -1.936, "slab_gap_eV": 0.021, "highest_filled_state_shares": {"O": 0.96, "Si": 0.04, "Hf": 0.0, "Zr": 0.0, "Hg": 0.0}, "lowest_empty_state_shares": {"O": 0.42, "Si": 0.01, "Hf": 0.01, "Zr": 0.04, "Hg": 0.53}, "threshold_shift_V": 0.416, "largest_force_left_eV_per_angstrom": 0.134, "dopants": {"Hg": {"effective_coordination_number": 2.83, "oxygen_bond_angstrom": 2.248, "share_of_its_oxygens_on_Si": 0.43, "share_of_its_oxygens_on_Hf": 0.29}, "Zr": {"effective_coordination_number": 5.11, "oxygen_bond_angstrom": 2.055, "share_of_its_oxygens_on_Si": 0.38, "share_of_its_oxygens_on_Hf": 0.5}}, "Si_O_Si_bridges": 43, "oxygens_on_one_Si": 11, "O_O_bonds": 0}, "structure_from_the_learned_potentials": {"cell_angstrom": [10.5, 10.5, 29.0], "elements": "O Si O Si O O O Si O O Si Si O O Si Si O Si O Si O O O O O O Si O O Si Si O Si O O O O O O O O O Si O Si Si Si Si O O O O O O O O Si Si O O O O Si Si O O Si O O O O Si O O Hf O Hf O O O O O O O Hf Hf O Hf O O O O O O O O O O O Hf O Hf O O O Hf Hf O Hf O Hf O O O O Hf O O O O O Hf Hf Hf O Hf O Hf O O O O O Hf Hf O Hf Hf Hf O Hf O Hf O O O O Zr O O O Hg O Hg O Zr O O Zr Zr Zr O O O O Zr", "tags": "1001101011100111000101100011100111001000000110010111100010001011001111101211211111111112221221112222222121112221222121212221111122212112222111221111111111111111111111", "positions_angstrom": [[4.042, 10.056, 11.943], [8.084, 5.656, 6.435], [2.458, 1.23, 7.631], [0.493, 1.132, 11.933], [4.006, 5.752, 9.603], [4.621, 7.228, 5.34], [2.637, 3.264, 9.647], [8.967, 0.831, 7.019], [1.718, 7.218, 10.546], [6.403, 8.834, 10.854], [3.588, 4.393, 10.403], [7.81, 8.662, 6.636], [7.625, 8.585, 8.27], [8.161, 6.966, 10.239], [2.729, 6.729, 11.688], [7.708, 8.502, 9.895], [8.011, 5.58, 8.063], [2.859, 3.557, 5.602], [8.404, 7.239, 6.108], [8.929, 7.895, 15.185], [5.014, 1.647, 7.078], [8.144, 8.963, 14.022], [5.815, 1.643, 12.229], [6.356, 9.006, 6.004], [0.539, 3.223, 7.8], [4.599, 8.04, 7.803], [6.114, 2.69, 11.02], [9.426, 4.645, 10.242], [5.562, 8.614, 13.394], [5.016, 5.669, 5.754], [3.93, 6.607, 8.23], [4.035, 0.92, 14.422], [1.233, 7.388, 9.032], [2.78, 5.085, 11.644], [9.648, 1.973, 6.07], [4.716, 5.544, 7.332], [0.704, 0.426, 10.511], [10.43, 6.488, 8.787], [6.643, 5.344, 5.67], [5.637, 10.237, 8.593], [2.336, 6.854, 7.987], [2.965, 3.714, 7.213], [6.07, 1.26, 8.225], [7.618, 3.23, 11.35], [5.086, 8.779, 11.848], [10.417, 3.417, 6.281], [4.815, 8.59, 6.274], [9.298, 10.153, 14.12], [9.85, 0.458, 8.314], [9.052, 9.391, 10.245], [9.948, 0.191, 12.772], [1.958, 1.124, 12.668], [10.293, 9.078, 14.887], [3.967, 4.629, 5.007], [7.546, 1.38, 7.577], [0.984, 8.976, 8.879], [3.219, 0.188, 13.21], [3.644, 0.997, 6.489], [3.87, 9.921, 6.059], [9.304, 4.615, 6.05], [7.316, 3.967, 15.102], [1.226, 3.705, 5.298], [9.0, 5.908, 9.327], [9.143, 3.753, 11.562], [8.76, 9.914, 6.231], [3.258, 1.998, 5.242], [10.37, 10.008, 9.481], [2.009, 6.026, 15.644], [6.049, 2.229, 9.501], [10.07, 6.717, 14.996], [1.718, 1.114, 16.247], [2.073, 2.758, 8.166], [3.339, 7.28, 18.284], [3.25, 9.054, 22.171], [8.355, 3.597, 18.658], [8.595, 5.177, 19.902], [1.498, 7.94, 22.457], [1.264, 5.157, 19.949], [8.295, 8.6, 16.522], [6.434, 7.232, 18.095], [1.566, 7.687, 20.291], [10.307, 10.222, 18.039], [4.976, 2.388, 20.368], [3.756, 1.937, 18.118], [3.24, 1.026, 19.802], [3.064, 6.027, 19.918], [3.28, 9.943, 18.274], [10.248, 0.027, 23.56], [8.497, 4.124, 23.986], [4.996, 4.124, 23.993], [10.495, 3.269, 15.359], [8.5, 1.319, 23.934], [1.5, 9.378, 23.983], [4.906, 5.103, 20.133], [5.06, 9.396, 16.442], [3.189, 4.669, 18.339], [10.247, 9.054, 22.17], [8.497, 9.376, 23.985], [4.997, 6.567, 23.936], [3.249, 5.274, 23.562], [10.245, 1.277, 21.975], [3.25, 0.024, 23.562], [1.495, 6.568, 23.928], [8.536, 2.454, 20.369], [1.494, 1.32, 23.932], [10.377, 1.148, 19.837], [10.252, 6.342, 19.929], [8.396, 7.724, 20.23], [6.748, 0.025, 23.562], [3.25, 3.804, 22.171], [8.496, 2.689, 22.46], [1.541, 2.296, 20.341], [6.744, 3.805, 22.172], [3.25, 1.278, 21.98], [4.998, 9.375, 23.989], [3.231, 10.384, 16.078], [6.742, 6.528, 21.98], [5.092, 7.69, 20.321], [6.745, 9.056, 22.17], [1.466, 10.336, 19.945], [10.248, 6.527, 21.975], [8.496, 7.94, 22.459], [6.746, 5.273, 23.564], [1.482, 8.866, 18.531], [6.79, 2.269, 18.384], [8.651, 8.981, 18.542], [6.629, 4.727, 18.445], [5.05, 8.868, 18.62], [1.501, 4.126, 23.985], [3.249, 6.528, 21.978], [5.001, 1.318, 23.938], [2.596, 9.505, 14.202], [8.499, 6.566, 23.929], [4.879, 3.505, 18.619], [6.626, 6.256, 19.871], [10.249, 3.802, 22.17], [4.998, 7.937, 22.461], [1.5, 2.689, 22.458], [10.249, 5.274, 23.559], [10.303, 7.601, 18.346], [6.777, 0.914, 19.876], [4.988, 4.301, 16.598], [4.997, 2.687, 22.462], [6.746, 1.279, 21.978], [8.95, 0.828, 15.139], [2.012, 8.752, 16.505], [6.814, 9.868, 18.465], [6.684, 5.419, 16.482], [9.955, 2.386, 18.178], [2.036, 7.099, 13.068], [5.135, 6.725, 15.718], [3.163, 3.645, 14.099], [8.655, 10.461, 20.007], [6.349, 2.704, 13.864], [4.169, 7.48, 11.525], [1.456, 7.755, 14.795], [10.273, 2.566, 11.708], [4.936, 3.818, 11.079], [3.55, 5.828, 16.734], [10.39, 1.575, 16.378], [9.306, 4.722, 14.926], [9.208, 4.576, 12.943], [7.655, 6.742, 15.073], [8.707, 4.841, 16.981], [4.988, 10.365, 20.066], [6.201, 8.36, 15.176]]}, "structure_after_r2SCAN": {"cell_angstrom": [10.5, 10.5, 29.0], "elements": "O Si O Si O O O Si O O Si Si O O Si Si O Si O Si O O O O O O Si O O Si Si O Si O O O O O O O O O Si O Si Si Si Si O O O O O O O O Si Si O O O O Si Si O O Si O O O O Si O O Hf O Hf O O O O O O O Hf Hf O Hf O O O O O O O O O O O Hf O Hf O O O Hf Hf O Hf O Hf O O O O Hf O O O O O Hf Hf Hf O Hf O Hf O O O O O Hf Hf O Hf Hf Hf O Hf O Hf O O O O Zr O O O Hg O Hg O Zr O O Zr Zr Zr O O O O Zr", "tags": "1001101011100111000101100011100111001000000110010111100010001011001111101211211111111112221221112222222121112221222121212221111122212112222111221111111111111111111111", "positions_angstrom": [[4.102, 10.156, 11.975], [8.084, 5.656, 6.435], [2.458, 1.23, 7.631], [0.483, 1.156, 11.896], [4.004, 5.767, 9.618], [4.621, 7.228, 5.34], [2.624, 3.284, 9.656], [8.967, 0.831, 7.019], [1.743, 7.214, 10.529], [6.439, 8.888, 10.86], [3.588, 4.403, 10.417], [7.81, 8.662, 6.636], [7.625, 8.585, 8.27], [8.156, 6.976, 10.24], [2.785, 6.765, 11.654], [7.726, 8.516, 9.888], [8.011, 5.58, 8.063], [2.859, 3.557, 5.602], [8.404, 7.239, 6.108], [9.08, 7.905, 15.225], [5.014, 1.647, 7.078], [8.264, 8.966, 14.059], [5.928, 1.703, 12.294], [6.356, 9.006, 6.004], [0.539, 3.223, 7.8], [4.599, 8.04, 7.803], [6.151, 2.721, 11.03], [9.461, 4.693, 10.261], [5.626, 8.688, 13.396], [5.016, 5.669, 5.754], [3.93, 6.607, 8.23], [3.932, 1.185, 14.407], [1.232, 7.388, 9.022], [2.844, 5.121, 11.693], [9.648, 1.973, 6.07], [4.716, 5.544, 7.332], [0.722, 0.423, 10.503], [10.43, 6.488, 8.787], [6.643, 5.344, 5.67], [5.637, 10.237, 8.593], [2.336, 6.854, 7.987], [2.965, 3.714, 7.213], [6.07, 1.26, 8.225], [7.627, 3.346, 11.366], [5.129, 8.851, 11.848], [10.417, 3.417, 6.281], [4.815, 8.59, 6.274], [9.396, 10.169, 14.137], [9.85, 0.458, 8.314], [9.071, 9.397, 10.248], [9.964, 0.23, 12.77], [1.937, 1.171, 12.671], [10.438, 9.117, 14.881], [3.967, 4.629, 5.007], [7.546, 1.38, 7.577], [0.984, 8.976, 8.879], [3.23, 0.279, 13.2], [3.644, 0.997, 6.489], [3.87, 9.921, 6.059], [9.304, 4.615, 6.05], [7.524, 3.971, 15.155], [1.226, 3.705, 5.298], [8.997, 5.928, 9.321], [9.172, 3.805, 11.568], [8.76, 9.914, 6.231], [3.258, 1.998, 5.242], [10.376, 10.008, 9.469], [2.263, 5.953, 15.515], [6.112, 2.193, 9.537], [10.24, 6.734, 15.051], [1.839, 1.123, 16.254], [2.073, 2.758, 8.166], [3.491, 7.358, 18.336], [3.437, 9.11, 22.193], [8.519, 3.636, 18.676], [8.768, 5.225, 19.896], [1.684, 7.996, 22.479], [1.426, 5.201, 19.969], [8.478, 8.61, 16.566], [6.568, 7.254, 18.093], [1.754, 7.73, 20.311], [10.475, 10.292, 17.979], [5.149, 2.444, 20.364], [3.898, 2.006, 18.116], [3.411, 1.085, 19.819], [3.222, 6.067, 19.961], [3.449, 10.0, 18.254], [10.435, 0.083, 23.582], [8.684, 4.18, 24.008], [5.183, 4.18, 24.015], [10.736, 3.214, 15.38], [8.686, 1.375, 23.956], [1.687, 9.434, 24.005], [5.076, 5.155, 20.137], [5.239, 9.506, 16.394], [3.356, 4.75, 18.337], [10.434, 9.11, 22.192], [8.683, 9.432, 24.007], [5.184, 6.623, 23.958], [3.436, 5.33, 23.584], [10.432, 1.333, 21.997], [3.437, 0.08, 23.584], [1.682, 6.624, 23.95], [8.718, 2.505, 20.376], [1.681, 1.376, 23.954], [10.561, 1.227, 19.885], [10.42, 6.389, 19.963], [8.568, 7.768, 20.232], [6.935, 0.081, 23.584], [3.437, 3.86, 22.193], [8.683, 2.745, 22.482], [1.726, 2.344, 20.348], [6.931, 3.861, 22.194], [3.436, 1.334, 22.002], [5.185, 9.431, 24.011], [3.386, 10.382, 16.121], [6.929, 6.584, 22.002], [5.296, 7.756, 20.332], [6.932, 9.112, 22.192], [1.628, 10.377, 19.924], [10.434, 6.583, 21.997], [8.683, 7.996, 22.481], [6.933, 5.329, 23.586], [1.686, 8.873, 18.571], [6.969, 2.3, 18.394], [8.827, 9.026, 18.578], [6.794, 4.761, 18.439], [5.233, 8.922, 18.647], [1.687, 4.182, 24.007], [3.436, 6.584, 22.0], [5.188, 1.374, 23.96], [2.752, 9.572, 14.23], [8.686, 6.622, 23.951], [5.036, 3.559, 18.63], [6.794, 6.297, 19.893], [10.436, 3.858, 22.192], [5.185, 7.993, 22.483], [1.686, 2.745, 22.48], [10.436, 5.33, 23.581], [10.496, 7.668, 18.374], [6.955, 0.96, 19.902], [5.112, 4.38, 16.563], [5.184, 2.743, 22.484], [6.933, 1.335, 22.0], [9.039, 0.84, 15.17], [2.224, 8.71, 16.503], [6.994, 9.907, 18.49], [6.841, 5.466, 16.499], [10.12, 2.435, 18.184], [2.074, 7.209, 13.02], [5.294, 6.795, 15.73], [2.56, 3.122, 14.813], [8.853, 10.509, 20.006], [6.613, 2.767, 13.85], [4.204, 7.56, 11.521], [1.599, 7.76, 14.782], [10.266, 2.581, 11.67], [4.934, 3.795, 11.067], [3.715, 5.943, 16.77], [10.468, 1.426, 16.499], [9.504, 4.716, 14.972], [9.316, 4.565, 12.991], [7.811, 6.764, 15.087], [8.892, 4.872, 16.978], [5.153, 10.418, 20.067], [6.344, 8.405, 15.144]]}, "run_times": ["melt and quench of 2 cells with the learned potential PET-MAD, 64 runs (166 atoms): 2,075 to 6,027 s each on 4 vCPUs (AMD EPYC, Intel Xeon).", "r²SCAN relaxation, 120 runs (166 atoms): 161 to 1,134 s each on 16 vCPUs (AMD EPYC, Intel Xeon).", "HSE06 single point, 3 runs (166 atoms): 475 to 554 s each on 16 vCPUs (AMD EPYC)."]}